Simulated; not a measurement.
{"formula": "Zr6RuTe2", "space_group": "P-62m", "property": "plasma frequency and Fermi velocity", "method": {"name": "r²SCAN", "program": "The DFT code and BoltzTraP2 26.3.1", "known_error": "In our tests on 28 metals, its plasma frequencies missed the measured ones by 13% in the median and were mostly too high, most of all in the magnets Fe and FeSn, at 1.7 and 2.6 times the measured."}, "notes": ["BoltzTraP2 interpolated the bands from 120 irreducible k-points. The sums over the Fermi surface are at 300 K, without spin–orbit coupling. The plasma frequency is Drude's, unscreened. All electrons are taken to have one mean free path λ, which isn't calculated. Correlations that make electrons heavier are left out."], "values": {"plasma_frequency_eV": 3.49, "rms_fermi_velocity_1e5_m_per_s": 3.9, "resistivity_times_mean_free_path_1e-16_ohm_m2": 16.6, "lowest_plasma_frequency_eV": 2.1, "highest_plasma_frequency_eV": 5.25, "resistivity_times_mean_free_path_along_best_axis_1e-16_ohm_m2": 7.55, "resistivity_times_mean_free_path_along_worst_axis_1e-16_ohm_m2": 41.5}, "structure": {"cell": {"a": 7.881, "c": 3.629}, "sites": [["Zr", "3f", 0.4064, 0, 0], ["Zr", "3g", 0.7531, 0, 0.5], ["Ru", "1a", 0, 0, 0], ["Te", "2d", "1/3", "2/3", 0.5]], "relaxed_in": "r²SCAN", "starting_structure": "a calculated one from the Materials Cloud three-dimensional crystals database, as copied in the data set Massive Atomic Diversity"}, "ground_state": {"method": "r²SCAN", "program": "dft", "energy_above_hull_meV_per_atom": 1, "magnetic_order": "none"}, "notes_on_the_results": {"notes": ["The plasma frequency is 2.10 eV in the ab plane and 5.25 along c, with a root mean square of 3.49.", "The resistivity times λ is 41.5 × 10⁻¹⁶ Ω m² in the ab plane and 7.55 along c, with a harmonic mean of 16.6."]}, "run_times": {"this_property": ["r²SCAN single point with band energies (9 atoms, 275 k-points, bands at 49 k-points): 47 s on 4 vCPUs (Intel Xeon).", "r²SCAN single point with band energies, 2 runs (9 atoms, 275 k-points): 16 s (bands at 120 k-points) and 45 s (bands at 320 k-points) on 16 vCPUs (Intel Xeon).", "BoltzTraP2, band interpolation and Boltzmann transport, 2 runs (9 atoms, 8 bands): 4 s (49 irreducible k-points) and 4 s (120 irreducible k-points) on 4 vCPUs (AMD EPYC).", "Together these used 20 vCPU-minutes."]}}